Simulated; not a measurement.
{"series": "β-Hydride elimination from OMe in Ta(OMe)Z4, in the gas", "what_changes": "the ligand Z, which stays", "about": "These values are gathered from the members' own records, and the series may have further members that aren't given here. A pair of members is compared in the methods that have both. The methods disagree on it if two put it in opposite orders, each by more than any stated margin, and it's otherwise too close to tell if one is within that margin. Signs are counted likewise. A percentage is null where the mean size is within the margin. Agreement between methods doesn't show that they're right.", "quantities": [{"quantity": "the reaction's enthalpy at 298 K, in kJ/mol", "methods_and_checks": ["Single points, in Gaussian bases, on PBE0-D3(BJ) structures, with shared vibrational and spin–orbit terms. CCSD(T) is in a triple-zeta basis, with MP2's correction to quadruple zeta. A member may never have been made. The check that follows covers only the members that are marked as within it. On 16 measured enthalpies of reductive elimination (of H2, CH4, SiH4 or a halogen, mostly from groups 13 and 14), ωB97M-V is off by a mean of 11 kJ/mol (3.7%), and passes the marks that were set beforehand."], "members": [{"member": "TaCl4(OMe) (Z = Cl)", "ωB97M-V": 235.5, "PBE0-D3(BJ)": 244.7, "r²SCAN-D4": 249.4, "ωB97M(2)": 242.4, "CCSD(T)": 243.3}, {"member": "Ta(OMe)5 (Z = OMe, methoxo)", "ωB97M-V": 213.0, "PBE0-D3(BJ)": 219.2, "r²SCAN-D4": 223.4, "ωB97M(2)": 213.8, "CCSD(T)": 217.3}], "agreement": {"margin": 4.0, "all methods": {"on_each_member's_sign": {"agree": 2, "disagree": 0}, "on_each_pair's_order": {"agree": 1, "disagree": 0}}, "PBE0-D3(BJ) against ωB97M-V": {"on_each_member's_sign": {"agree": 2, "disagree": 0}, "on_each_pair's_order": {"agree": 1, "disagree": 0}, "mean_difference": 7.7, "mean_absolute_difference_as_percent_of_the_mean_size": 3.4, "mean_absolute_difference_in_changes_between_members_as_percent_of_their_mean_size": 13.3}, "r²SCAN-D4 against ωB97M-V": {"on_each_member's_sign": {"agree": 2, "disagree": 0}, "on_each_pair's_order": {"agree": 1, "disagree": 0}, "mean_difference": 12.2, "mean_absolute_difference_as_percent_of_the_mean_size": 5.4, "mean_absolute_difference_in_changes_between_members_as_percent_of_their_mean_size": 15.6}, "ωB97M(2) against ωB97M-V": {"on_each_member's_sign": {"agree": 2, "disagree": 0}, "on_each_pair's_order": {"agree": 1, "disagree": 0}, "mean_difference": 3.85, "mean_absolute_difference_as_percent_of_the_mean_size": 1.7, "mean_absolute_difference_in_changes_between_members_as_percent_of_their_mean_size": 27.1}, "CCSD(T) against ωB97M-V": {"on_each_member's_sign": {"agree": 2, "disagree": 0}, "on_each_pair's_order": {"agree": 1, "disagree": 0}, "mean_difference": 6.05, "mean_absolute_difference_as_percent_of_the_mean_size": 2.7, "mean_absolute_difference_in_changes_between_members_as_percent_of_their_mean_size": 15.6}}}, {"quantity": "the saddle point's enthalpy over the separate reactants at 298 K, in kJ/mol", "methods_and_checks": ["Single points, in Gaussian bases, on PBE0-D3(BJ) structures, with shared vibrational and spin–orbit terms. CCSD(T) is in a triple-zeta basis, with MP2's correction to quadruple zeta. A member may never have been made. The check that follows covers only the members that are marked as within it. A check on 9 measured activation energies (of β-hydride elimination from alkyls of B, Al and Ga, and of the decay of SiH4, Si2H6 and GeH4) missed its marks, as only 5 gave a saddle in PBE0. With ωB97M-V added for such saddles, 9 of the same cases give one, and ωB97M-V is off by a mean of 10 kJ/mol (6.3%), and most on Si2H6, whose saddle lies under its products. Its changes between like molecules are 83% off, and too few are clear for a verdict."], "members": [{"member": "TaCl4(OMe) (Z = Cl)", "note": "In enthalpy the saddle lies below the separate products, so parting those takes more than this barrier.", "ωB97M-V": 212.8, "PBE0-D3(BJ)": 224.9, "r²SCAN-D4": 223.5, "ωB97M(2)": 217.1, "CCSD(T)": 221.3}, {"member": "Ta(OMe)5 (Z = OMe, methoxo)", "note": "In enthalpy the saddle lies below the separate products, so parting those takes more than this barrier.", "ωB97M-V": 199.6, "PBE0-D3(BJ)": 208.4, "r²SCAN-D4": 204.8, "ωB97M(2)": 199.8, "CCSD(T)": 204.7}], "agreement": {"margin": 4.0, "all methods": {"on_each_member's_sign": {"agree": 2, "disagree": 0}, "on_each_pair's_order": {"agree": 1, "disagree": 0}}, "PBE0-D3(BJ) against ωB97M-V": {"on_each_member's_sign": {"agree": 2, "disagree": 0}, "on_each_pair's_order": {"agree": 1, "disagree": 0}, "mean_difference": 10.5, "mean_absolute_difference_as_percent_of_the_mean_size": 5.1, "mean_absolute_difference_in_changes_between_members_as_percent_of_their_mean_size": 25.0}, "r²SCAN-D4 against ωB97M-V": {"on_each_member's_sign": {"agree": 2, "disagree": 0}, "on_each_pair's_order": {"agree": 1, "disagree": 0}, "mean_difference": 7.95, "mean_absolute_difference_as_percent_of_the_mean_size": 3.9, "mean_absolute_difference_in_changes_between_members_as_percent_of_their_mean_size": 41.7}, "ωB97M(2) against ωB97M-V": {"on_each_member's_sign": {"agree": 2, "disagree": 0}, "on_each_pair's_order": {"agree": 1, "disagree": 0}, "mean_difference": 2.25, "mean_absolute_difference_as_percent_of_the_mean_size": 1.1, "mean_absolute_difference_in_changes_between_members_as_percent_of_their_mean_size": 31.1}, "CCSD(T) against ωB97M-V": {"on_each_member's_sign": {"agree": 2, "disagree": 0}, "on_each_pair's_order": {"agree": 1, "disagree": 0}, "mean_difference": 6.8, "mean_absolute_difference_as_percent_of_the_mean_size": 3.3, "mean_absolute_difference_in_changes_between_members_as_percent_of_their_mean_size": 25.8}}}]}